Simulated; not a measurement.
{"material": "BaTiO₃/SrZrO₃ on SrZrO₃(001)", "family": "junctions of perovskite oxides", "design": {"substrate": "SrZrO3", "face": "001", "first": "BaTiO3", "second": "SrZrO3"}, "junction": "BaTiO₃/SrZrO₃ on SrZrO₃(001)", "structure": "perovskite", "substrate": "SrZrO₃", "face": "(001)", "method": {"program": "dft", "version": "0.2.0 for most permittivities and relaxations of superlattices", "settings": "PAW at 520 eV. Each layer is relaxed in r²SCAN as a strained bulk crystal. Its band edges are those of a dielectric-dependent hybrid, which is PBE0 with its share of exact exchange set once to the inverse of the layer's electronic permittivity in r²SCAN. r²SCAN adds the shifts from a finer k-mesh and from spin–orbit coupling. The potentials at the atoms of an r²SCAN superlattice line up the two layers, whose middles are held while the interfaces relax, and the barriers are the mean of its two interfaces'."}, "check_against_measurements": {"summary": "The barrier for holes was compared with five measured junctions (Schafranek et al., 2011; Treske et al., 2015; Baniecki et al., 2017; Kim et al., 2019; Hoffmann et al., 2026), which are too few for a verdict. Two of the five are photoemission values that their authors think 0.3 and 0.4 eV too small, and two more junctions were left out since laboratories disagree. Its mean error was 0.58 eV in a value, more than the measured values' mean size of 0.34 eV, and 0.43 eV in a change between two junctions, which beats predicting no change (0.73 eV) only through one of the five. Two barriers calculated as 1.1 eV were measured as 0.16 and 0.30 eV, and one calculated as −0.54 eV as 0.15 eV. HSE06, which hadn't been chosen beforehand, did better on the same five, with 0.37 eV in a value and 0.16 eV in a change. The barrier for electrons did worse than predicting no change, with a mean error of 1.2 eV on six junctions, whose values were derived from valence offsets and gaps, or from tunnelling fits that their authors call underestimates (Kim et al., 2017 and 2019; Cho et al., 2021). Alloys and the gaps are unchecked.", "properties": {"barrier for holes": {"bar": "missed, with too few cases, an error in a change of 0.43 eV, against a bar of 0.35 and 0.73 for predicting no change, and an error in a value of 0.58 eV, against a bar of 0.17", "least_change_taken_as_resolved": "0.75 eV"}}, "failed": {"barrier for electrons": "an error in a change of 0.83 eV, against a bar of 0.13 and 0.27 for predicting no change"}}, "warnings": "An alloy is one small ordered cell, the interfaces are undoped, and the atoms don't vibrate. Whether a layer could be grown, or would relax its strain, separate or take another structure, is untested. Each bulk layer keeps a centre of inversion, so a ferroelectric is calculated unpolarised. The superlattice's free planes can polarise. In five junctions with a titanate, barring their moves in the plane changed the r²SCAN line-up by up to 0.05 eV. Relaxed in the DFT code's r²SCAN, eleven alloys' lattice constants lay from 0.1% below to 0.8% above the interpolated ones, so an alloy's strains can be out by that much. Two B cations in equal amounts are in rock-salt order, whose gap may be far from a random alloy's. The layers share an AO plane at one interface and a BO₂ plane at the other, and the barriers are the mean of the two. Those planes leave no charge even where the cations' valences differ, so any electron gas is left out.", "definitions": "The barrier for electrons is the second layer's conduction edge less the first's, and that for holes is the first's valence edge less the second's. Of the four methods, the last is the result, and the only one that the check against measurements speaks of. The substrate only sets the lattice in the plane. Strain is positive under tension, against a lattice that in an alloy is interpolated linearly between calculated ones.", "barriers_from_the_first_layer_into_the_second_eV": {"r²SCAN": {"electrons": 1.777, "holes": 0.522}, "HSE06": {"electrons": 1.723, "holes": 0.542}, "dielectric-dependent hybrid": {"electrons": 1.957, "holes": 0.962}, "that hybrid with spin–orbit coupling": {"electrons": 1.953, "holes": 0.964}}, "calculated_alignment": "straddling (type I)", "layers": [{"material": "BaTiO₃", "is_an_ordered_model_of_an_alloy": false, "strains_along_the_cell_vectors_in_the_plane_percent": [2.89, 2.89], "principal_strains_in_the_plane_percent": [2.89, 2.89], "strain_along_the_growth_percent": -1.9, "mean_bonds_A": {"Ti–O": 2.023}, "mean_B_O_B_angles_degrees": {"in the plane": 180.0, "across the plane": 180.0}, "electronic_permittivity_r2scan": 6.1, "share_of_exact_exchange": 0.164, "orbitals_of_the_edges_r2scan": {"valence": {"O 2p": 0.997}, "conduction": {"Ti 3d": 1.0}}, "gap_eV": {"r²SCAN": 1.984, "HSE06": 3.037, "dielectric-dependent hybrid": 3.012, "that hybrid with spin–orbit coupling": 3.009}, "structure_before_relaxing_A": {"symbols": ["O", "O", "O", "O", "O", "O", "O", "O", "O", "O", "O", "O", "Ti", "Ti", "Ti", "Ti", "Ba", "Ba", "Ba", "Ba"], "cell": [[5.812, 0.0, 0.0], [0.0, 5.812, 0.0], [0.0, 0.0, 7.85282]], "positions": [[1.3077, 1.5983, -0.196342], [4.2137, 1.3077, 0.196342], [1.5983, 4.5043, -0.196342], [4.5043, 4.2137, 0.196342], [0.290568, 0.0, 1.963205], [2.615432, 2.906, 1.963205], [1.3077, 1.5983, 4.122752], [4.2137, 1.3077, 3.730068], [1.5983, 4.5043, 4.122752], [4.5043, 4.2137, 3.730068], [-0.290568, 0.0, 5.889615], [3.196568, 2.906, 5.889615], [0.0, 0.0, 0.0], [2.906, 2.906, 0.0], [0.0, 0.0, 3.92641], [2.906, 2.906, 3.92641], [2.906, 0.0, 1.963205], [0.0, 2.906, 1.963205], [2.906, 0.0, 5.889615], [0.0, 2.906, 5.889615]]}, "structure_after_relaxing_A": {"symbols": ["O", "O", "O", "O", "O", "O", "O", "O", "O", "O", "O", "O", "Ti", "Ti", "Ti", "Ti", "Ba", "Ba", "Ba", "Ba"], "cell": [[5.812, 0.0, 0.0], [0.0, 5.812, 0.0], [0.0, 0.0, 7.836042]], "positions": [[1.45301, 1.453002, 7.835899], [4.35901, 1.452998, 0.000143], [1.45299, 4.359002, 7.835899], [4.35899, 4.358998, 0.000143], [0.000208, -1.9e-05, 1.959011], [2.905792, 2.905981, 1.959011], [1.45301, 1.453002, 3.918164], [4.35901, 1.452998, 3.917878], [1.45299, 4.359002, 3.918164], [4.35899, 4.358998, 3.917878], [5.811792, 1.9e-05, 5.877032], [2.906208, 2.906019, 5.877032], [0.0, 0.0, 0.0], [2.906, 2.906, 0.0], [0.0, 0.0, 3.918021], [2.906, 2.906, 3.918021], [2.905983, -7e-06, 1.959011], [1.7e-05, 2.905993, 1.959011], [2.906017, 7e-06, 5.877032], [-1.7e-05, 2.906007, 5.877032]]}}, {"material": "SrZrO₃", "is_an_ordered_model_of_an_alloy": false, "strains_along_the_cell_vectors_in_the_plane_percent": [0.0, 0.0], "principal_strains_in_the_plane_percent": [0.0, 0.0], "strain_along_the_growth_percent": -0.1, "mean_bonds_A": {"Zr–O": 2.1}, "mean_B_O_B_angles_degrees": {"in the plane": 156.2, "across the plane": 155.5}, "electronic_permittivity_r2scan": 4.25, "share_of_exact_exchange": 0.236, "orbitals_of_the_edges_r2scan": {"valence": {"O 2p": 0.979, "Sr 5s": 0.009}, "conduction": {"O 2p": 0.024, "Zr 4d": 0.976}}, "gap_eV": {"r²SCAN": 4.283, "HSE06": 5.302, "dielectric-dependent hybrid": 5.932, "that hybrid with spin–orbit coupling": 5.925}, "structure_before_relaxing_A": {"symbols": ["O", "O", "O", "O", "O", "O", "O", "O", "O", "O", "O", "O", "Zr", "Zr", "Zr", "Zr", "Sr", "Sr", "Sr", "Sr"], "cell": [[5.812, 0.0, 0.0], [0.0, 5.812, 0.0], [0.0, 0.0, 8.22]], "positions": [[1.3077, 1.5983, -0.205485], [4.2137, 1.3077, 0.205485], [1.5983, 4.5043, -0.205485], [4.5043, 4.2137, 0.205485], [0.290621, 0.0, 2.055], [2.615379, 2.906, 2.055], [1.3077, 1.5983, 4.315485], [4.2137, 1.3077, 3.904515], [1.5983, 4.5043, 4.315485], [4.5043, 4.2137, 3.904515], [-0.290621, 0.0, 6.165], [3.196621, 2.906, 6.165], [0.0, 0.0, 0.0], [2.906, 2.906, 0.0], [0.0, 0.0, 4.11], [2.906, 2.906, 4.11], [2.906, 0.0, 2.055], [0.0, 2.906, 2.055], [2.906, 0.0, 6.165], [0.0, 2.906, 6.165]]}, "structure_after_relaxing_A": {"symbols": ["O", "O", "O", "O", "O", "O", "O", "O", "O", "O", "O", "O", "Zr", "Zr", "Zr", "Zr", "Sr", "Sr", "Sr", "Sr"], "cell": [[5.812, 0.0, 0.0], [0.0, 5.812, 0.0], [0.0, 0.0, 8.211578]], "positions": [[1.249176, 1.657868, 7.889033], [4.155176, 1.248132, 0.322545], [1.656824, 4.563868, 7.889033], [4.562824, 4.154132, 0.322545], [0.433001, 0.10454, 2.052894], [2.472999, 3.01054, 2.052894], [1.249176, 1.657868, 4.428333], [4.155176, 1.248132, 3.783244], [1.656824, 4.563868, 4.428333], [4.562824, 4.154132, 3.783244], [5.378999, -0.10454, 6.158683], [3.339001, 2.80146, 6.158683], [0.0, 0.0, 0.0], [2.906, 2.906, 0.0], [0.0, 0.0, 4.105789], [2.906, 2.906, 4.105789], [2.941757, -0.168638, 2.052894], [-0.035757, 2.737362, 2.052894], [2.870243, 0.168638, 6.158683], [0.035757, 3.074638, 6.158683]]}}], "superlattice": {"thicknesses_A": {"BaTiO₃": 21.5, "SrZrO₃": 26.7}, "atoms_held": [1, 3, 6, 8, 11, 14, 17, 20, 23, 26, 29, 31, 34, 36, 39, 42, 45, 48, 51, 53, 56, 59, 63, 66, 70, 73, 76, 79, 82, 85, 89, 92, 95, 98, 102, 105, 108, 111, 115, 118], "structure_before_relaxing_A": {"symbols": ["O", "O", "O", "O", "O", "O", "O", "O", "O", "O", "O", "O", "O", "O", "O", "O", "O", "O", "O", "O", "O", "O", "O", "O", "O", "O", "O", "O", "O", "O", "O", "O", "O", "Ti", "Ti", "Ti", "Ti", "Ti", "Ti", "Ti", "Ti", "Ti", "Ti", "Ti", "Ba", "Ba", "Ba", "Ba", "Ba", "Ba", "Ba", "Ba", "Ba", "Ba", "Ba", "O", "O", "O", "O", "O", "O", "O", "O", "O", "O", "O", "O", "O", "O", "O", "O", "O", "O", "O", "O", "O", "O", "O", "O", "O", "O", "O", "O", "O", "O", "O", "O", "O", "O", "O", "O", "O", "O", "O", "Zr", "Zr", "Zr", "Zr", "Zr", "Zr", "Zr", "Zr", "Zr", "Zr", "Zr", "Zr", "Zr", "Sr", "Sr", "Sr", "Sr", "Sr", "Sr", "Sr", "Sr", "Sr", "Sr", "Sr", "Sr", "Sr"], "cell": [[5.812, 0.0, 0.0], [0.0, 5.812, 0.0], [0.0, 0.0, 48.236744]], "positions": [[1.45301, 1.453002, 48.236601], [1.45301, 1.453002, 7.835899], [1.45301, 1.453002, 15.671941], [4.35901, 1.452998, 7.836185], [4.35901, 1.452998, 15.672227], [1.45299, 4.359002, 48.236601], [1.45299, 4.359002, 7.835899], [1.45299, 4.359002, 15.671941], [4.35899, 4.358998, 7.836185], [4.35899, 4.358998, 15.672227], [0.000208, 5.811981, 1.959011], [0.000208, 5.811981, 9.795053], [0.000208, 5.811981, 17.631095], [2.905792, 2.905981, 1.959011], [2.905792, 2.905981, 9.795053], [2.905792, 2.905981, 17.631095], [1.45301, 1.453002, 3.918164], [1.45301, 1.453002, 11.754206], [1.45301, 1.453002, 19.590248], [4.35901, 1.452998, 3.917878], [4.35901, 1.452998, 11.75392], [4.35901, 1.452998, 19.589962], [1.45299, 4.359002, 3.918164], [1.45299, 4.359002, 11.754206], [1.45299, 4.359002, 19.590248], [4.35899, 4.358998, 3.917878], [4.35899, 4.358998, 11.75392], [4.35899, 4.358998, 19.589962], [5.811792, 1.9e-05, 5.877032], [5.811792, 1.9e-05, 13.713074], [2.906208, 2.906019, 5.877032], [2.906208, 2.906019, 13.713074], [2.906208, 2.906019, 21.549116], [0.0, 0.0, -0.0], [0.0, 0.0, 7.836042], [0.0, 0.0, 15.672084], [2.906, 2.906, 7.836042], [2.906, 2.906, 15.672084], [0.0, 0.0, 3.918021], [0.0, 0.0, 11.754063], [0.0, 0.0, 19.590105], [2.906, 2.906, 3.918021], [2.906, 2.906, 11.754063], [2.906, 2.906, 19.590105], [2.905983, 5.811993, 1.959011], [2.905983, 5.811993, 9.795053], [2.905983, 5.811993, 17.631095], [1.7e-05, 2.905993, 1.959011], [1.7e-05, 2.905993, 9.795053], [1.7e-05, 2.905993, 17.631095], [2.906017, 7e-06, 5.877032], [2.906017, 7e-06, 13.713074], [5.811983, 2.906007, 5.877032], [5.811983, 2.906007, 13.713074], [5.811983, 2.906007, 21.549116], [1.249176, 1.657868, 23.279465], [1.249176, 1.657868, 31.491043], [1.249176, 1.657868, 39.702621], [4.155176, 1.248132, 23.924555], [4.155176, 1.248132, 32.136133], [4.155176, 1.248132, 40.347711], [4.155176, 1.248132, 0.322545], [1.656824, 4.563868, 23.279465], [1.656824, 4.563868, 31.491043], [1.656824, 4.563868, 39.702621], [4.562824, 4.154132, 23.924555], [4.562824, 4.154132, 32.136133], [4.562824, 4.154132, 40.347711], [4.562824, 4.154132, 0.322545], [0.433001, 0.10454, 25.654904], [0.433001, 0.10454, 33.866482], [0.433001, 0.10454, 42.07806], [2.472999, 3.01054, 25.654904], [2.472999, 3.01054, 33.866482], [2.472999, 3.01054, 42.07806], [1.249176, 1.657868, 28.030343], [1.249176, 1.657868, 36.241921], [1.249176, 1.657868, 44.453499], [4.155176, 1.248132, 27.385254], [4.155176, 1.248132, 35.596832], [4.155176, 1.248132, 43.80841], [1.656824, 4.563868, 28.030343], [1.656824, 4.563868, 36.241921], [1.656824, 4.563868, 44.453499], [4.562824, 4.154132, 27.385254], [4.562824, 4.154132, 35.596832], [4.562824, 4.154132, 43.80841], [5.378999, 5.70746, 21.549115], [5.378999, 5.70746, 29.760693], [5.378999, 5.70746, 37.972271], [5.378999, 5.70746, 46.183849], [3.339001, 2.80146, 29.760693], [3.339001, 2.80146, 37.972271], [3.339001, 2.80146, 46.183849], [0.0, 0.0, 23.60201], [0.0, 0.0, 31.813588], [0.0, 0.0, 40.025166], [2.906, 2.906, 23.60201], [2.906, 2.906, 31.813588], [2.906, 2.906, 40.025166], [2.906, 2.906, 0.0], [0.0, 0.0, 27.707799], [0.0, 0.0, 35.919377], [0.0, 0.0, 44.130955], [2.906, 2.906, 27.707799], [2.906, 2.906, 35.919377], [2.906, 2.906, 44.130955], [2.941757, 5.643362, 25.654904], [2.941757, 5.643362, 33.866482], [2.941757, 5.643362, 42.07806], [5.776243, 2.737362, 25.654904], [5.776243, 2.737362, 33.866482], [5.776243, 2.737362, 42.07806], [2.870243, 0.168638, 21.549115], [2.870243, 0.168638, 29.760693], [2.870243, 0.168638, 37.972271], [2.870243, 0.168638, 46.183849], [0.035757, 3.074638, 29.760693], [0.035757, 3.074638, 37.972271], [0.035757, 3.074638, 46.183849]]}, "structure_after_relaxing_A": {"symbols": ["O", "O", "O", "O", "O", "O", "O", "O", "O", "O", "O", "O", "O", "O", "O", "O", "O", "O", "O", "O", "O", "O", "O", "O", "O", "O", "O", "O", "O", "O", "O", "O", "O", "Ti", "Ti", "Ti", "Ti", "Ti", "Ti", "Ti", "Ti", "Ti", "Ti", "Ti", "Ba", "Ba", "Ba", "Ba", "Ba", "Ba", "Ba", "Ba", "Ba", "Ba", "Ba", "O", "O", "O", "O", "O", "O", "O", "O", "O", "O", "O", "O", "O", "O", "O", "O", "O", "O", "O", "O", "O", "O", "O", "O", "O", "O", "O", "O", "O", "O", "O", "O", "O", "O", "O", "O", "O", "O", "O", "Zr", "Zr", "Zr", "Zr", "Zr", "Zr", "Zr", "Zr", "Zr", "Zr", "Zr", "Zr", "Zr", "Sr", "Sr", "Sr", "Sr", "Sr", "Sr", "Sr", "Sr", "Sr", "Sr", "Sr", "Sr", "Sr"], "cell": [[5.812, 0.0, 0.0], [0.0, 5.812, 0.0], [0.0, 0.0, 48.236744]], "positions": [[1.404365, 1.406622, 48.01044], [1.45301, 1.453002, 7.835899], [1.377245, 1.398929, 15.677716], [4.35901, 1.452998, 7.836185], [4.286579, 1.509083, 15.694755], [1.420374, 4.391475, 47.990497], [1.45299, 4.359002, 7.835899], [1.380384, 4.414203, 15.672334], [4.35899, 4.358998, 7.836185], [4.287662, 4.304348, 15.690468], [0.072193, 5.776418, 1.938964], [0.000208, 5.811981, 9.795053], [-0.032852, 5.801968, 17.645742], [2.840669, 2.854613, 2.001556], [2.905792, 2.905981, 9.795053], [2.811649, 2.912812, 17.629802], [1.400457, 1.388518, 3.937459], [1.45301, 1.453002, 11.754206], [1.409395, 1.381338, 19.65459], [4.419416, 1.377393, 3.891464], [4.35901, 1.452998, 11.75392], [4.30668, 1.512418, 19.538756], [1.500449, 4.296782, 3.940377], [1.45299, 4.359002, 11.754206], [1.395376, 4.430345, 19.678265], [4.297545, 4.287241, 3.896327], [4.35899, 4.358998, 11.75392], [4.265919, 4.325106, 19.582923], [5.803269, -0.029086, 5.889773], [5.811792, 1.9e-05, 13.713074], [2.913624, 2.872658, 5.891745], [2.906208, 2.906019, 13.713074], [2.977448, 2.819288, 21.520058], [-0.055998, 0.068612, -0.104861], [0.0, 0.0, 7.836042], [0.175487, -0.000498, 15.683294], [2.906, 2.906, 7.836042], [3.077214, 2.907496, 15.68674], [0.011302, 0.179058, 3.892377], [0.0, 0.0, 11.754063], [0.171109, 0.010988, 19.608719], [2.891555, 3.088365, 3.935307], [2.906, 2.906, 11.754063], [3.094485, 2.904663, 19.595218], [2.896329, 5.868132, 1.959841], [2.905983, 5.811993, 9.795053], [2.981774, 5.811572, 17.629752], [-0.009735, 2.973731, 1.959519], [1.7e-05, 2.905993, 9.795053], [0.082926, 2.910637, 17.635287], [2.910383, 0.041718, 5.905529], [2.906017, 7e-06, 13.713074], [5.806435, 2.943033, 5.905202], [5.811983, 2.906007, 13.713074], [5.858878, 2.931829, 21.524118], [1.223119, 1.692388, 23.54042], [1.249176, 1.657868, 31.491043], [1.248725, 1.656224, 39.705322], [4.159577, 1.238138, 23.821216], [4.155176, 1.248132, 32.136133], [4.15297, 1.24567, 40.345966], [4.423589, 1.412491, 0.023929], [1.749464, 4.641284, 23.353996], [1.656824, 4.563868, 31.491043], [1.656604, 4.563999, 39.697373], [4.596401, 4.135996, 23.848211], [4.562824, 4.154132, 32.136133], [4.564985, 4.150484, 40.343894], [4.384403, 4.410133, -0.005595], [0.384133, 0.033636, 25.673021], [0.433001, 0.10454, 33.866482], [0.418161, 0.091837, 42.078453], [2.528719, 3.050676, 25.671886], [2.472999, 3.01054, 33.866482], [2.48182, 3.018711, 42.062657], [1.24465, 1.662202, 28.004946], [1.249176, 1.657868, 36.241921], [1.181236, 1.720541, 44.380958], [4.147353, 1.237387, 27.386661], [4.155176, 1.248132, 35.596832], [4.12496, 1.215939, 43.839076], [1.661462, 4.564472, 28.048509], [1.656824, 4.563868, 36.241921], [1.709683, 4.615891, 44.409585], [4.583388, 4.132784, 27.435685], [4.562824, 4.154132, 35.596832], [4.588714, 4.12977, 43.876649], [5.588528, 5.829713, 21.510514], [5.376093, 5.716785, 29.769961], [5.378999, 5.70746, 37.972271], [5.533482, 5.782276, 46.216591], [3.340514, 2.788141, 29.768986], [3.339001, 2.80146, 37.972271], [3.231771, 2.787324, 46.14319], [0.046544, -0.024667, 23.622468], [0.0, 0.0, 31.813588], [-0.002361, -0.001741, 40.022326], [2.895768, 2.892887, 23.628954], [2.906, 2.906, 31.813588], [2.908203, 2.905793, 40.01476], [2.893065, 2.961054, -0.084797], [-0.006436, -0.004834, 27.723214], [0.0, 0.0, 35.919377], [0.02017, -0.008713, 44.129367], [2.916175, 2.912668, 27.723576], [2.906, 2.906, 35.919377], [2.881469, 2.888898, 44.101142], [2.93094, 5.662853, 25.624982], [2.941757, 5.643362, 33.866482], [2.938386, 5.637211, 42.081936], [5.798142, 2.740561, 25.670659], [5.776243, 2.737362, 33.866482], [5.775166, 2.732401, 42.089501], [2.995307, 0.043181, 21.455434], [2.871348, 0.170781, 29.764378], [2.870243, 0.168638, 37.972271], [2.907139, 0.093923, 46.233967], [0.036639, 3.073344, 29.759476], [0.035757, 3.074638, 37.972271], [-0.024771, 3.004865, 46.227288]]}}, "run_times": ["r²SCAN relaxation of a strained layer in the DFT code, 4 runs (20 atoms): 28 to 67 s each on 16 vCPUs (AMD EPYC).", "r²SCAN bands and permittivity of a strained layer in the DFT code, 2 runs (20 atoms): 98 to 162 s each on 16 vCPUs (Intel Xeon).", "r²SCAN, HSE06, dielectric-dependent hybrid and spin–orbit levels of a strained layer in the DFT code, 2 runs (20 atoms): 117 to 235 s each on 16 vCPUs (AMD EPYC, Intel Xeon).", "r²SCAN relaxation of the superlattice (120 atoms): 205 s on 16 vCPUs (AMD EPYC)."]}